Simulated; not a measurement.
{"formula": "Sr2Ag2Sn", "space_group": "P4/mbm", "property": "orbital make-up of the electronic states", "method": {"name": "r²SCAN, with Löwdin's projections of the states", "program": "our DFT code", "known_error": "In our tests on 61 crystals, our DFT code and VASP agreed within 0.05 eV on a centre and 1 point on a share nine times in ten, but another choice of orbitals often changes a share by 10 to 60% of itself, and typically moves a centre by 0.1 eV, or by 0.3 for an early metal's d and 0.7 for a metal's p."}, "notes": ["Our DFT code projects the states on free atoms' orbitals, made orthogonal by Löwdin's method, and our own script averages over energy, so counts and shares are approximate.", "A shell's centre is the mean energy of the middle 80% of its filled states, over all its element's atoms, and its marks are the means around their 10% and 90% points. Its count includes its share of the bonds, so a formally empty shell has one too.", "Energies are from the Fermi level, and states are counted down to −12 eV, or −17 for Sn 5s and Sn 5p. A shell may have gaps between its marks, so its centre is a mean and needn't be a level. Weight in a distant band can pull a mark far out, and the centre too.", "Densities of states are of both spins, and are converged to about 5%, except beside narrow peaks and in dips. Those at the Fermi level are averaged over about 0.1 eV, so beside a steep edge they take in its tail.", "The rest of the states lies in shells that aren't named, such as most elements' outer s, or in no orbital, as between the atoms. Most metals' empty p shells aren't projected on, so their neighbours' counts and shares take in part of that weight.", "The empty d shell of Sr is projected on for the shares, and not for the counts.", "The d shell of Sr is wide enough to take in part of the neighbours' states, so its weight at the Fermi level can be too high.", "These states are calculated without spin–orbit coupling, which would split Sn 5p."], "caution": "The crystal's structure or ground state is in some doubt; see the notes after the results.", "values": {"filled_shells": {"Ag 4d": {"electrons_per_atom": 9.9, "centre_eV": -5.09, "lower_mark_eV": -5.7, "upper_mark_eV": -4.6}, "Sn 5s": {"electrons_per_atom": 1.8, "centre_eV": -6.98, "lower_mark_eV": -7.7, "upper_mark_eV": -3.1}, "Sn 5p": {"electrons_per_atom": 3.7, "centre_eV": -1.65, "lower_mark_eV": -4.0, "upper_mark_eV": -0.4}}, "states_at_the_fermi_level_per_eV_per_atom": 0.41, "mean_states_per_eV_per_atom_in_ranges_from_the_fermi_level": {"−1.5 to 0 eV": 0.45, "−0.3 to 0 eV": 0.4, "0 to 0.3 eV": 0.39, "0 to 1.5 eV": 0.49}, "shares_at_the_fermi_level_percent": {"Sr 4d": 39, "Sn 5p": 30, "Ag 4d": 2, "Sn 5s": 2, "the rest": 27}, "states_at_the_fermi_level_per_eV_per_atom_of_its_element": {"Sr 4d": 0.4, "Ag 4d": 0.026, "Sn 5s": 0.031, "Sn 5p": 0.62}}, "structure": {"cell": {"a": 8.042, "c": 4.396}, "sites": [["Sr", "4g", 0.1837, 0.6837, 0], ["Ag", "4h", 0.3802, 0.8802, 0.5], ["Sn", "2b", 0, 0, 0.5]], "relaxed_in": "r²SCAN", "starting_structure": "a calculated one from the Alexandria database"}, "ground_state": {"method": "r²SCAN", "program": "our DFT code", "energy_above_hull_meV_per_atom": 105, "magnetic_order": "none"}, "notes_on_the_results": {"notes": ["Within 1.5 eV of the Fermi level the density of states, per eV and atom and averaged over about 0.1 eV, is highest (0.74) at +0.70 eV. It stays above half of that from −0.23 to +1.08 eV. Within 1.5 eV of the Fermi level it is lowest (0.29) at +1.25 eV.", "The remaining notes are on the crystal's structure and ground state.", "Another structure of this formula, one from OQMD in space group C2/c, lies 95 meV per atom below the crystal."]}, "run_times": {"this_property": ["Our DFT code, r²SCAN single point with density of states, 2 runs (10 atoms, 200 k-points, 960-point k-mesh for the density of states): 21 to 29 s each on 16 vCPUs (Intel Xeon).", "Of these, the runs added for the analysis of the shells (methods run: r²SCAN) used 7.7 vCPU-minutes.", "Of these, the runs added for the analysis of the Fermi level (methods run: r²SCAN) used 5.6 vCPU-minutes.", "A calculation may also rest on runs that weren't added for it."]}}